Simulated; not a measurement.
{"formula": "BiSb3Te6", "space_group": "R-3m", "property": "Seebeck coefficient against doping and temperature", "of": {"carriers": "electrons"}, "method": {"name": "Boltzmann equation at a constant relaxation time, on HSE06's bands with spin–orbit coupling, as our own script fitted them to its levels and r²SCAN's", "program": "The DFT code and BoltzTraP2 26.3.1", "known_error": "In our tests on five undoped semimetals at 300 K, it had the wrong sign in two, and missed the measured coefficients by 8 to 79 μV/K, while it gave another, Fe₂VAl, a false gap of about 1 eV. In later tests with the DFT code on ScAs and WSi₂, whose bands overlap by over 1 eV, it had the right signs, and missed their small coefficients by up to 7 μV/K. In our tests on 16 doped crystals with gaps under 1 eV in r²SCAN, it missed 66 measured coefficients by 20 μV/K in the median, and nine in ten by under 70. Our checks add no k-points between the lines that a note describes, so a value can occasionally be off by several times what they show, above all where many bands cross near an edge, as in a supercell."}, "notes": ["Each mass is that of one parabolic band with as many electrons and the same conductivity or Seebeck coefficient. Those are of the electrons alone, and count the undoped crystal's own among them.", "The values without an axis are for grains of all orientations side by side.", "While one sign of carrier conducts, the coefficient depends on how the relaxation time changes with energy, and not on its length. The second set of values has scattering in proportion to the density of states, which in doped crystals missed measurements by more, nearly always falling short, and sometimes had the wrong sign.", "Doping only moves the Fermi level in the static crystal's bands, which is crude at 10²¹ per cm³. Phonon drag and polarons are left out, and whether the crystal can be so doped or so heated isn't calculated.", "The remaining notes are on the crystal's structure and ground state.", "The ground state's band edges weren't searched for again with spin–orbit coupling, so its gap with that may be too wide. The ground state's two gaps alone don't show whether spin–orbit coupling has inverted the bands.", "Without spin–orbit coupling, the gap in r²SCAN+rVV10 of a compound of Pb, Bi or Po can be far wider than the real one, as it is in PbTe and Bi₂Te₃.", "With spin–orbit coupling a gap in r²SCAN+rVV10 is usually too narrow, unless the bands are inverted, so it needn't be nearer the real one than the gap without."], "caution": "Some of these results are doubtful; see the notes after them.", "structure": {"cell": {"a": 8.628, "c": 31.106}, "sites": [["Bi", "6c", 0, 0, 0.3984], ["Sb", "18h", 0.1659, 0.8341, 0.9363], ["Te", "3a", 0, 0, 0], ["Te", "6c", 0, 0, 0.2162], ["Te", "9e", 0.5, 0, 0], ["Te", "18h", 0.1621, 0.8379, 0.1192]], "relaxed_in": "r²SCAN+rVV10", "starting_structure": "an ordered model of a disordered alloy, made by putting other elements into a structure from the Materials Project or the Crystallography Open Database and relaxing it with the learned potential PET-OMat"}, "values": {"net_doping_per_cm3": [1e+18, 1e+19, 1e+20, 1e+21], "seebeck_coefficient_microvolt_per_K": {"300 K": [-236, -166, -50, null], "600 K": [29, -108, -89, null], "900 K": [38, -4, -112, null]}, "seebeck_coefficient_with_scattering_by_density_of_states_microvolt_per_K": {"300 K": [-206, -81, -37, null], "600 K": [-112, -129, -58, null], "900 K": [-92, -100, -71, null]}, "seebeck_coefficient_by_axis_microvolt_per_K": {"a": {"300 K": [-248, -167, -48, null], "600 K": [-2, -126, -87, null], "900 K": [10, -29, -111, null]}, "c": {"300 K": [-21, -114, -96, null], "600 K": [301, 160, -137, null], "900 K": [250, 219, -128, null]}}, "conductivity_over_relaxation_time_1e18_per_ohm_m_s": {"300 K": [0.25, 1.8, 12, null], "600 K": [1.8, 2.2, 11, null], "900 K": [4.9, 5.0, 11, null]}, "conductivity_over_relaxation_time_by_axis_1e18_per_ohm_m_s": {"a": {"300 K": [0.36, 2.6, 17, null], "600 K": [2.4, 3.1, 16, null], "900 K": [6.5, 6.8, 15, null]}, "c": {"300 K": [0.042, 0.17, 1.3, null], "600 K": [0.56, 0.4, 1.4, null], "900 K": [1.7, 1.5, 1.7, null]}}, "undoped_seebeck_coefficient_microvolt_per_K": {"300 K": 37, "600 K": 49, "900 K": 42}, "undoped_seebeck_coefficient_with_scattering_by_density_of_states_microvolt_per_K": {"300 K": -178, "600 K": -106, "900 K": -90}, "undoped_seebeck_coefficient_by_axis_microvolt_per_K": {"a": {"300 K": 4, "600 K": 18, "900 K": 14}, "c": {"300 K": 343, "600 K": 310, "900 K": 253}}, "undoped_conductivity_over_relaxation_time_1e18_per_ohm_m_s": {"300 K": 0.15, "600 K": 1.8, "900 K": 4.9}, "undoped_conductivity_over_relaxation_time_by_axis_1e18_per_ohm_m_s": {"a": {"300 K": 0.2, "600 K": 2.4, "900 K": 6.5}, "c": {"300 K": 0.045, "600 K": 0.59, "900 K": 1.7}}, "undoped_carriers_of_each_sign_per_cm3": {"300 K": 3.9e+17, "600 K": 6.3e+18, "900 K": 2.2e+19}, "fermi_level_above_the_conduction_band_bottom_eV": {"300 K": [-0.02, 0.05, 0.19, null], "600 K": [-0.03, 0.01, 0.18, null], "900 K": [-0.01, 0.01, 0.16, null]}, "conductivity_mass_in_electron_masses": {"300 K": [0.14, 0.16, 0.23, null], "600 K": [0.19, 0.2, 0.25, null], "900 K": [0.24, 0.24, 0.28, null]}, "seebeck_mass_in_electron_masses": {"300 K": [0.29, 0.33, 0.36, null], "600 K": [0.35, 0.35, 0.35, null], "900 K": [0.36, 0.36, 0.36, null]}, "highest_power_factor_over_relaxation_time_1e10_W_per_m_K2_s": {"300 K": 5.2, "600 K": 14, "900 K": 26}, "doping_at_that_power_factor_per_cm3": {"300 K": 2e+19, "600 K": 7e+20, "900 K": 8e+20}, "seebeck_coefficient_at_that_power_factor_microvolt_per_K": {"300 K": -127, "600 K": -61, "900 K": -81}, "with_a_coefficient_of_at_least_100_microvolt_per_K": {"highest_power_factor_over_relaxation_time_1e10_W_per_m_K2_s": {"600 K": 11, "900 K": 14}, "doping_at_that_power_factor_per_cm3": {"600 K": 5e+19, "900 K": 1e+20}, "seebeck_coefficient_at_that_power_factor_microvolt_per_K": {"600 K": -126, "900 K": -100}}, "gap_of_these_bands_eV": 0.14}, "ground_state": {"method": "r²SCAN+rVV10", "program": "dft", "energy_above_hull_meV_per_atom": 0, "magnetic_order": "none"}, "notes_on_the_results": {"notes": ["The bands are r²SCAN's, corrected by a fit to HSE06's own levels at 34 k-points. Near the edges the fit misses a point that is left out of it by about 3 meV, on average.", "The bands have a gap of 0.14 eV, against a gap of 0.12 eV in r²SCAN with spin–orbit coupling. A narrow gap or an overlap can change much with the method, and these results with it. HSE06 was made self-consistent on a thin k-mesh, which can widen a narrow gap by about 0.05 eV.", "Within 0.3 eV of their bottom, the conduction bands have minima at a point near k = (0, 0, 0.5) (2 valleys). Here k is in the reciprocal axes of the conventional cell. Valleys with a barrier of under 15 meV between them count as one. Where two bands cross, the interpolation can make the crossing look like a valley.", "The sums count the calculated bands' states within 1.2 eV of the band edges, with BoltzTraP2's limit on the Fermi function's argument (fd._FD_XMAX) set to 60. For the second set, our script finds the mean squared velocity at each energy in bins of 0.005 meV, on up to eight randomly shifted k-meshes.", "BoltzTraP2 interpolated the bands from 1,007 k-points that symmetry leaves distinct, and misses further points near the edges by about 1 meV. The crystal's lattice planes lie up to 10.4 Å apart, so each k-point near a band edge was put on a line of 12 across the zone, at right angles to those planes. As a check, the sums were repeated with lines of half as many, and with a Fourier series that is smoother from one line to the next, and on a coarser mesh of the interpolated bands, each time with other random shifts. That changes the given tables of Seebeck coefficients and conductivities by 2% or less, with a coefficient's size taken as at least 86 μV/K and at most 500.", "The undoped crystal's own electrons and holes change the coefficient by 10 μV/K or more up to 10¹⁸ per cm³ at 300 K, up to 10¹⁹ at 600 K and up to 10²⁰ at 900 K, and the second set's often at heavier doping and lower temperature too. Those values, of which some even have their sign reversed, hang on the gap, and on giving electrons and holes the same relaxation time.", "The undoped values hang on the gap, and the coefficient above all on the assumption that electrons and holes have the same relaxation time. At 300, 600 and 900 K the two sets disagree even in its sign, so the bands alone don't settle it.", "A null Seebeck coefficient at one doping is where the Fermi level would lie over 0.5 eV beyond the gap, which wasn't calculated.", "The highest power factor is sought among the dopings of 10¹⁷ to 10²¹ per cm³ that give the coefficient the carriers' own sign, and leave the Fermi level within 0.5 eV of the gap. At 600 and 900 K it is still rising at one of those limits. At 600 and 900 K its coefficient is under 100 μV/K in size, so the carriers' own conduction of heat would leave a poor thermoelectric."]}, "run_times": {"this_property": ["r²SCAN single point (20 atoms, 16 k-points): 11 s on 4 vCPUs (AMD EPYC).", "r²SCAN single point (20 atoms, 108 k-points): 8 s on 16 vCPUs (AMD EPYC).", "r²SCAN single point with band energies, 3 runs (20 atoms, 49 k-points): from 10 s (bands at 14 k-points) to 16 s (bands at 39 k-points) on 16 vCPUs (AMD EPYC), summing to 37 s.", "r²SCAN+SOC single point with band energies, 26 runs (20 atoms, 36 k-points): from 22 s (bands at 2 k-points) to 4.1 min (bands at 48 k-points) on 16 vCPUs, summing to 47 min.", "Gaussian-process model of a hybrid's correction to the bands, 3 runs: 1 to 2 s each on 4 vCPUs (AMD EPYC), summing to 4 s.", "HSE06+SOC single point with band energies, 5 runs (20 atoms, 2×2×2 k-mesh, bands at 6 k-points, light settings): 3.2 to 3.8 min each on 32 vCPUs (AMD EPYC), summing to 17 min.", "BoltzTraP2, band interpolation and Boltzmann transport, 4 runs (20 atoms, 15 bands): from 23 s to 57 s (both of those: 1,007 irreducible k-points) on 4 vCPUs (Intel Xeon), summing to 2.8 min.", "BoltzTraP2, band interpolation and search for valleys (20 atoms, 15 bands, 284 irreducible k-points): 7 s on 4 vCPUs (Intel Xeon).", "Together these used 22 vCPU-hours."]}}